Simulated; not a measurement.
{"formula": "Sr2CdWO6", "space_group": "P2_1/c", "property": "band gap", "method": {"name": "HSE06, without phonons or spin–orbit coupling, but for the values that name the coupling", "program": "dft"}, "notes": ["The change that spin–orbit coupling makes to the gap is from HSE06 made self-consistent with it.", "Coordinates of k are in the reciprocal axes of the conventional cell."], "structure": {"cell": {"a": 5.734, "b": 5.853, "c": 9.958, "beta": 125.19}, "sites": [["Sr", "4e", 0.2394, 0.0436, 0.7486], ["Cd", "2a", 0, 0, 0], ["W", "2d", 0.5, 0, 0.5], ["O", "4e", 0.1907, 0.187, 0.4609], ["O", "4e", 0.2702, 0.7314, 0.4531], ["O", "4e", 0.3536, 0.0266, 0.2718]], "relaxed_in": "r²SCAN", "starting_structure": "a calculated one from the Materials Project"}, "values": {"band_gap_eV": 4.69, "gap_type": "indirect", "valence_top_at": "zone-boundary point k = (0.5, 0, −1)", "conduction_bottom_at": "Γ", "least_direct_gap_eV": 4.76, "least_direct_gap_at": "zone-boundary point k = (0.5, 0, −1)", "band_gap_with_spin_orbit_eV": 4.56, "least_direct_gap_with_spin_orbit_eV": 4.62}, "ground_state": {"method": "r²SCAN", "program": "dft", "energy_above_hull_meV_per_atom": 0, "band_gap_eV": 3.66, "band_gap_with_spin_orbit_eV": 3.53, "magnetic_order": "none"}, "notes_on_the_results": {"on_the_method": {"known_error": "In our tests on 35 oxides of early transition metals to which it gave over 4 eV, HSE06's gap was always wider than the measured one, mostly an edge of absorption, by 1.0 eV on average."}}, "run_times": {"this_property": ["HSE06 single point with band energies, 2 runs (20 atoms): 20 s (18 k-points, bands at 1 k-point) and 35 s (24 k-points, bands at 8 k-points) on 16 vCPUs (AMD EPYC).", "HSE06+SOC single point with band energies (20 atoms, 18 k-points, bands at 1 k-point): 88 s on 32 vCPUs (AMD EPYC).", "Together these used 62 vCPU-minutes."]}}